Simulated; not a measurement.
{"material": "amorphous Al₆₂Zr₃₃Ti₅ oxide", "family": "amorphous high-κ oxides", "design": {"base": "Al", "second": "Zr", "second_percent": 33, "third": "Ti", "third_percent": 5, "fourth": null, "fourth_percent": 0, "nitrogen": 0}, "nominal_atomic_percent": {"Al": 23.05, "O": 62.83, "Ti": 1.86, "Zr": 12.27}, "method": "One cell of this glass, which learned potentials quenched from the melt and DFT then relaxed. One cell's values scatter about the glass's. Springs kept the hot anions from pairing. So fast a quench leaves more disorder than a real glass has, and the composition may really crystallise or unmix. VASP then calculated the cells in r²SCAN+rVV10 at one k-point, without spin. A cell counts as relaxed if no force is over 0.15 eV/Å. A learned potential proposes how the ions follow a strain or a field, and directions in which it slides are pinned. That can leave one cell's modulus a fifth too high. The moduli are Voigt's averages, an upper bound. Neighbours are counted within 1.32 times the cation's usual distance to its three nearest anions, and their means are over the cations. The mean bond length averages each kind of bond's median. The formation energy is from the elements' crystals and molecules, whose runs had their own cutoff and k-meshes, with no correction. The electrons' responses are plain r²SCAN's. The spectrum is of independent electrons on a finer mesh, with the empty bands raised by HSE06's shift. Tauc's line is fitted where α is 30,000 to 200,000 per cm, and no gap is given where it ends well below the cells' lowest transitions. The index is at 633 nm, from ε∞ in a finite field, with that spectrum's dispersion.", "check_against_measurements": {"summary": "Against measurements on dense films and bulk glasses of oxides and oxynitrides, this method's mean error, and its root-mean-square error in a change, were: density 1% low and 5% (45 cases); Young's modulus 18% low and 21% (29 cases); index 1% high and 3% (34 cases); dielectric constant κ 3% low and 37% (76 cases); Tauc gap 13% low and 23% (31 cases, and 1 with no value). Over amorphous materials of all sorts, they were 1% high and 2% for 50 bond lengths, and 1% high and 13% for 53 coordination numbers. No formation energy or thermal conductivity was compared.", "properties": {"density": {"bar": "met", "least_change_taken_as_resolved": "12%"}, "Young's modulus": {"bar": "missed, with an error in a change of 21% (23% among films), against a bar of 11% and 64% for predicting no change", "least_change_taken_as_resolved": "26%"}, "refractive index": {"bar": "missed, with an error in a change of 4.1% among films, against a bar of 3.5% and 19% for predicting no change", "least_change_taken_as_resolved": "7%"}, "dielectric constant κ": {"bar": "missed, with an error in a change of 37% (45% among films), against a bar of 15% and 90% for predicting no change", "least_change_taken_as_resolved": "57%"}, "Tauc gap": {"bar": "missed, with an error in a change of 23%, against a bar of 9% and 39% for predicting no change", "least_change_taken_as_resolved": "26%"}, "mean bond length": {"bar": "missed, with an error in a change of 2.7% among films, against a bar of 2% and 22% for predicting no change", "least_change_taken_as_resolved": "4%"}, "mean coordination number": {"bar": "missed, with an error in a change of 13% (15% among films), against a bar of 10% and 69% for predicting no change", "least_change_taken_as_resolved": "17%"}}}, "known_limit": "In the comparison with measurements, five of nine films with much La or Zr had a calculated κ of 1.6 to 1.8 times the measured one, though two of LaLuO₃ had a third too little. So a rise in κ that comes from adding either may not be real.", "atoms_in_the_cell": {"Al": 22, "O": 61, "Ti": 2, "Zr": 12}, "density_g_per_cm3": 4.119, "youngs_modulus_gpa": 152.393, "mean_coordination": 5.556, "mean_bond_length_angstrom": 1.961, "formation_energy_ev_per_atom": -3.358, "bulk_modulus_gpa": 132.796, "shear_modulus_gpa": 58.221, "failures": [], "structure_from_the_learned_potential": {"cubic_cell_side_angstrom": 10.361, "positions_angstrom": {"Al": [[8.685, 1.681, 7.914], [3.742, 3.744, 5.222], [1.329, 5.866, 1.193], [8.306, 10.299, 5.742], [8.92, 3.067, 4.838], [8.619, 0.026, 0.381], [6.668, 3.774, 7.242], [8.723, 8.56, 8.407], [8.916, 5.926, 3.107], [2.008, 3.333, 0.442], [6.19, 7.267, 7.018], [1.149, 6.831, 8.448], [0.799, 4.594, 6.944], [7.372, 5.693, 5.201], [2.294, 0.497, 1.41], [3.095, 6.822, 6.706], [7.373, 9.02, 2.672], [8.997, 7.303, 0.756], [5.525, 1.388, 6.089], [3.625, 1.099, 3.854], [1.736, 1.17, 8.726], [3.209, 9.504, 6.682]], "O": [[9.181, 8.796, 10.117], [0.459, 4.244, 0.547], [1.311, 6.22, 6.551], [1.927, 0.013, 3.157], [0.116, 1.786, 4.044], [10.045, 7.724, 7.684], [0.521, 8.237, 3.59], [10.122, 9.748, 5.596], [0.292, 5.147, 8.517], [8.236, 3.561, 8.394], [3.318, 9.195, 1.493], [3.811, 1.261, 2.071], [4.509, 6.891, 0.569], [8.918, 1.625, 6.023], [0.143, 1.785, 8.169], [8.278, 9.78, 3.95], [2.488, 8.26, 7.998], [8.024, 1.167, 9.582], [5.611, 3.999, 8.807], [6.739, 7.485, 5.291], [2.052, 0.064, 10.05], [7.214, 5.273, 3.444], [4.483, 4.284, 3.713], [10.202, 3.697, 5.893], [4.439, 7.336, 3.757], [2.846, 4.708, 1.041], [4.537, 0.333, 7.249], [2.285, 8.137, 5.515], [5.269, 1.77, 4.352], [8.46, 3.463, 0.697], [5.706, 4.246, 1.351], [7.17, 9.721, 1.074], [6.662, 5.609, 6.925], [5.733, 9.44, 3.08], [1.39, 7.088, 10.211], [2.041, 0.486, 7.076], [2.369, 6.587, 2.475], [10.081, 6.365, 1.773], [4.939, 9.292, 9.673], [8.136, 2.439, 3.363], [8.053, 7.492, 2.248], [3.742, 5.28, 6.132], [8.498, 6.129, 9.9], [8.43, 10.119, 7.605], [3.833, 9.891, 4.837], [4.588, 7.961, 6.634], [7.429, 3.843, 5.517], [3.016, 5.942, 8.455], [2.696, 2.302, 4.765], [9.087, 6.429, 4.892], [6.495, 10.129, 5.851], [9.646, 0.562, 1.664], [2.111, 3.432, 6.893], [6.347, 1.811, 1.67], [6.769, 1.839, 7.385], [9.777, 4.326, 3.357], [5.423, 1.31, 9.778], [1.388, 2.069, 1.443], [6.991, 8.206, 8.229], [4.859, 3.109, 6.508], [2.642, 2.698, 9.305]], "Ti": [[9.255, 4.557, 9.64], [5.386, 8.655, 4.705]], "Zr": [[9.844, 2.814, 2.095], [4.334, 5.683, 2.121], [10.236, 10.201, 3.484], [2.625, 8.344, 3.418], [6.565, 2.921, 10.321], [6.177, 10.31, 8.35], [6.277, 3.251, 3.152], [0.173, 7.719, 5.59], [3.725, 4.108, 8.093], [0.929, 1.855, 5.985], [3.296, 8.15, 10.041], [5.227, 0.12, 1.104]]}}, "structure_relaxed_by_dft": {"cubic_cell_side_angstrom": 10.362, "positions_angstrom": {"Al": [[8.685, 1.685, 7.914], [3.743, 3.747, 5.221], [1.328, 5.867, 1.187], [8.308, 10.308, 5.745], [8.929, 3.073, 4.832], [8.623, 0.029, 0.377], [6.671, 3.763, 7.242], [8.723, 8.56, 8.403], [8.92, 5.938, 3.114], [2.011, 3.331, 0.44], [6.183, 7.256, 7.025], [1.149, 6.843, 8.45], [0.798, 4.603, 6.946], [7.368, 5.689, 5.206], [2.295, 0.495, 1.412], [3.1, 6.823, 6.709], [7.374, 9.03, 2.68], [8.976, 7.295, 0.755], [5.524, 1.382, 6.085], [3.618, 1.098, 3.851], [1.73, 1.166, 8.729], [3.203, 9.51, 6.689]], "O": [[9.166, 8.79, 10.118], [0.464, 4.248, 0.551], [1.314, 6.226, 6.553], [1.94, 0.02, 3.172], [0.123, 1.799, 4.042], [10.05, 7.728, 7.685], [0.524, 8.24, 3.589], [10.132, 9.76, 5.597], [0.303, 5.153, 8.522], [8.245, 3.559, 8.374], [3.311, 9.192, 1.498], [3.81, 1.262, 2.071], [4.512, 6.904, 0.58], [8.921, 1.63, 6.022], [0.139, 1.792, 8.174], [8.283, 9.779, 3.959], [2.484, 8.274, 7.998], [8.027, 1.167, 9.579], [5.614, 3.984, 8.806], [6.728, 7.477, 5.298], [2.05, 0.059, 10.054], [7.219, 5.277, 3.446], [4.484, 4.283, 3.715], [10.202, 3.701, 5.899], [4.443, 7.339, 3.753], [2.856, 4.708, 1.023], [4.537, 0.331, 7.247], [2.29, 8.14, 5.512], [5.265, 1.765, 4.352], [8.472, 3.45, 0.68], [5.722, 4.252, 1.363], [7.177, 9.734, 1.083], [6.662, 5.598, 6.929], [5.728, 9.437, 3.081], [1.402, 7.089, 10.211], [2.039, 0.491, 7.081], [2.359, 6.571, 2.486], [10.075, 6.364, 1.768], [4.943, 9.295, 9.676], [8.14, 2.436, 3.355], [8.049, 7.499, 2.257], [3.74, 5.278, 6.135], [8.497, 6.116, 9.898], [8.433, 10.119, 7.602], [3.838, 9.897, 4.843], [4.587, 7.964, 6.637], [7.424, 3.837, 5.509], [3.032, 5.958, 8.45], [2.699, 2.306, 4.767], [9.084, 6.439, 4.9], [6.499, 10.131, 5.848], [9.646, 0.554, 1.669], [2.107, 3.434, 6.898], [6.334, 1.813, 1.677], [6.771, 1.84, 7.381], [9.768, 4.326, 3.373], [5.432, 1.308, 9.777], [1.387, 2.063, 1.442], [6.993, 8.205, 8.224], [4.861, 3.105, 6.505], [2.636, 2.691, 9.301]], "Ti": [[9.26, 4.547, 9.631], [5.38, 8.661, 4.711]], "Zr": [[9.848, 2.818, 2.099], [4.342, 5.682, 2.122], [10.247, 10.208, 3.492], [2.625, 8.335, 3.403], [6.56, 2.927, 10.331], [6.179, 10.311, 8.351], [6.284, 3.251, 3.167], [0.183, 7.725, 5.589], [3.725, 4.113, 8.089], [0.928, 1.866, 5.987], [3.301, 8.157, 10.036], [5.235, 0.121, 1.107]]}}, "run_times": ["melt and quench on the learned potential PET-MAD-S 1.6 (with VASP's single points, to correct its pressure), 6 runs (97 to 102 atoms): 6,139 to 10,483 s each on 4 vCPUs (AMD EPYC).", "r²SCAN+rVV10 relaxation in VASP, 6 runs (97 to 102 atoms): 316 to 1,600 s each on 16 vCPUs (AMD EPYC).", "r²SCAN response to a field in VASP, 4 runs (97 to 102 atoms): 1,303 to 3,072 s each on 16 vCPUs (AMD EPYC).", "r²SCAN+rVV10 force constants in VASP, 4 runs (97 to 102 atoms): 624 to 908 s each on 16 vCPUs (AMD EPYC).", "r²SCAN+rVV10 elastic constants in VASP, 6 runs (97 to 102 atoms): 801 to 2,696 s each on 16 vCPUs (AMD EPYC, Intel Xeon).", "HSE06 levels in VASP, 4 runs (97 to 102 atoms): 137 to 281 s each on 16 vCPUs (AMD EPYC).", "r²SCAN optical spectrum in VASP, 4 runs (97 to 102 atoms): 641 to 1,124 s each on 16 vCPUs (AMD EPYC)."]}